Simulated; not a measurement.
{"material": "Si₀.₉₆₈₇₅Ge₀.₀₃₁₂₅/Si₀.₅₉₃₇₅Ge₀.₄₀₆₂₅ on Si₀.₉₆₈₇₅Ge₀.₀₃₁₂₅(001)", "family": "junctions of silicon, germanium and tin", "design": {"substrate": "Si0.96875Ge0.03125", "face": "001", "first": "Si0.96875Ge0.03125", "second": "Si0.59375Ge0.40625"}, "junction": "Si₀.₉₆₈₇₅Ge₀.₀₃₁₂₅/Si₀.₅₉₃₇₅Ge₀.₄₀₆₂₅ on Si₀.₉₆₈₇₅Ge₀.₀₃₁₂₅(001)", "substrate": "Si0.96875Ge0.03125", "face": "001", "method": "VASP. Each layer is strained to the substrate's lattice and relaxed in r²SCAN+rVV10. Its band edges are HSE06's, plus the shift that spin–orbit coupling gives the valence edge in r²SCAN. A superlattice of the two, relaxed in r²SCAN, lines them up. An alloy's conduction edge is the centre of its lowest unfolded valley. Its valence edge comes from the centre of its cell's three top levels, split again by the standard three-band formula, with its parents' calculated splitting under this strain and the cell's own strength of spin–orbit coupling.", "check_against_measurements": {"summary": "Against 19 measured junctions on (001), the barrier for holes missed by 0.10 eV on average, which passed narrowly. Most were measured by only one laboratory each, 17 have pure silicon as one side, and only three differ in tin, by up to 10%. The four barriers for electrons all join silicon to alloys with at most 35% germanium, so those in germanium-rich or tin alloys are unchecked, as are junctions of germanium with its tin alloys, the (110) face and the gaps.", "properties": {"barrier for holes": {"bar": "met", "least_change_taken_as_resolved": "0.2 eV"}, "barrier for electrons": {"bar": "missed, with only four measured junctions against the six needed, though those were 0.05 eV off on average", "least_change_taken_as_resolved": "0.2 eV"}}}, "limits": "The atoms are at rest and the interfaces abrupt. Each layer is taken as coherent and uniform, whether or not it could be grown so. This method's gaps are mostly too small, by up to about 0.3 eV in cubic III–V compounds, 0.5 in cubic II–VI ones and 0.9 in ZnO, so it can close a narrow gap that is really open. Against the centre of the top levels in cells of 256 atoms, in r²SCAN without spin–orbit coupling, an alloy's valence edge was mostly within 0.04 eV, but up to 0.12 too low in alloys of very unlike anions, whose highest, partly localised level lay up to 0.18 above it. The small cell also mixes the valleys, so the conduction edge can lie 0.3 eV above the cell's lowest level, and is then uncertain by about 0.1.", "definition": "A barrier is the step in energy that a carrier meets in passing from the first layer into the second, as the mean of the superlattice's two interfaces. For electrons it is the second layer's conduction edge less the first's, and for holes the first layer's valence edge less the second's.", "barriers_eV": {"HSE06": {"electrons": 0.137, "holes": -0.361}, "HSE06 with spin–orbit coupling": {"electrons": 0.137, "holes": -0.395}}, "alignment_as_calculated": "of type II, with electrons in the first layer and holes in the second, whose edges lie 0.71 eV apart, though its smaller barrier is near enough to zero for the method's error to change the type", "first_layer": {"material": "Si0.96875Ge0.03125", "cell": "one special quasirandom structure of 32 atoms", "unstrained_a_by_Vegards_law_A": 5.439, "mean_strain_in_plane_percent": 0.0, "strain_along_growth_axis_percent": -0.07, "mean_tensile_stress_in_plane_GPa": 0.1, "mean_bond_lengths_A": {"Si–Ge": 2.385, "Si–Si": 2.353}, "band_gap_eV": {"HSE06": 1.124, "HSE06 with spin–orbit coupling": 1.105}, "HSE06_valleys_above_conduction_edge_eV": {"Δ": [0.01, 0.01, 0.0], "X": [0.13, 0.13, 0.13], "L": [1.06, 1.06, 1.06, 1.06], "Γ": [2.16]}, "splitting_of_top_two_valence_bands_from_its_parents_under_this_strain_eV": 0.0, "small_cells_own_highest_level_above_the_valence_edge_eV": 0.001, "structure_before_relaxing": {"cell_A": [[7.692, 0.0, 0.0], [0.0, 7.692, 0.0], [0.0, 0.0, 10.878]], "symbols": ["Si", "Si", "Si", "Si", "Si", "Si", "Si", "Si", "Si", "Si", "Si", "Si", "Si", "Si", "Si", "Si", "Si", "Si", "Si", "Si", "Si", "Si", "Si", "Si", "Si", "Si", "Si", "Si", "Si", "Ge", "Si", "Si"], "positions_A": [[0.0, 0.0, 0.68], [1.923, 0.0, 2.04], [1.923, 1.923, 3.399], [0.0, 1.923, 4.759], [0.0, 0.0, 6.119], [1.923, 0.0, 7.479], [1.923, 1.923, 8.838], [0.0, 1.923, 10.198], [0.0, 3.846, 0.68], [1.923, 3.846, 2.04], [1.923, 5.769, 3.399], [0.0, 5.769, 4.759], [0.0, 3.846, 6.119], [1.923, 3.846, 7.479], [1.923, 5.769, 8.838], [0.0, 5.769, 10.198], [3.846, 0.0, 0.68], [5.769, 0.0, 2.04], [5.769, 1.923, 3.399], [3.846, 1.923, 4.759], [3.846, 0.0, 6.119], [5.769, 0.0, 7.479], [5.769, 1.923, 8.838], [3.846, 1.923, 10.198], [3.846, 3.846, 0.68], [5.769, 3.846, 2.04], [5.769, 5.769, 3.399], [3.846, 5.769, 4.759], [3.846, 3.846, 6.119], [5.769, 3.846, 7.479], [5.769, 5.769, 8.838], [3.846, 5.769, 10.198]]}, "structure_after_relaxing": {"cell_A": [[7.692, 0.0, 0.0], [0.0, 7.692, 0.0], [0.0, 0.0, 10.871]], "symbols": ["Si", "Si", "Si", "Si", "Si", "Si", "Si", "Si", "Si", "Si", "Si", "Si", "Si", "Si", "Si", "Si", "Si", "Si", "Si", "Si", "Si", "Si", "Si", "Si", "Si", "Si", "Si", "Si", "Si", "Ge", "Si", "Si"], "positions_A": [[0.003, 0.0, 0.685], [1.923, 0.0, 2.038], [1.923, 1.92, 3.392], [0.004, 1.919, 4.751], [0.001, -0.0, 6.116], [1.923, 0.0, 7.474], [1.923, 1.922, 8.832], [0.004, 1.919, 10.196], [-0.0, 3.846, 0.679], [1.923, 3.846, 2.038], [1.923, 5.772, 3.392], [0.004, 5.772, 4.751], [0.024, 3.846, 6.095], [1.923, 3.846, 7.473], [1.923, 5.77, 8.832], [0.004, 5.773, 10.196], [3.843, 0.0, 0.685], [5.769, 0.0, 2.039], [5.769, 1.923, 3.398], [3.842, 1.919, 4.751], [3.845, -0.0, 6.116], [5.769, -0.0, 7.475], [5.769, 1.899, 8.852], [3.842, 1.919, 10.196], [3.846, 3.846, 0.679], [5.769, 3.846, 2.038], [5.769, 5.769, 3.398], [3.842, 5.772, 4.751], [3.822, 3.846, 6.095], [5.769, 3.846, 7.474], [5.769, 5.793, 8.852], [3.842, 5.773, 10.196]]}}, "second_layer": {"material": "Si0.59375Ge0.40625", "cell": "one special quasirandom structure of 32 atoms", "unstrained_a_by_Vegards_law_A": 5.521, "mean_strain_in_plane_percent": -1.49, "strain_along_growth_axis_percent": 0.88, "mean_tensile_stress_in_plane_GPa": -2.4, "mean_bond_lengths_A": {"Ge–Ge": 2.418, "Si–Ge": 2.382, "Si–Si": 2.344}, "band_gap_eV": {"HSE06": 0.899, "HSE06 with spin–orbit coupling": 0.847}, "HSE06_valleys_above_conduction_edge_eV": {"Δ": [0.0, 0.0, 0.19], "X": [0.14, 0.13, 0.28], "L": [0.7, 0.69, 0.71, 0.69], "Γ": [2.0]}, "splitting_of_top_two_valence_bands_from_its_parents_under_this_strain_eV": 0.076, "small_cells_own_highest_level_above_the_valence_edge_eV": 0.005, "structure_before_relaxing": {"cell_A": [[7.692, 0.0, 0.0], [0.0, 7.692, 0.0], [0.0, 0.0, 11.198]], "symbols": ["Ge", "Si", "Si", "Si", "Ge", "Ge", "Si", "Si", "Ge", "Si", "Si", "Si", "Si", "Si", "Si", "Ge", "Ge", "Si", "Ge", "Si", "Si", "Ge", "Ge", "Ge", "Si", "Si", "Si", "Ge", "Si", "Ge", "Ge", "Si"], "positions_A": [[0.0, 0.0, 0.7], [1.923, 0.0, 2.1], [1.923, 1.923, 3.5], [0.0, 1.923, 4.899], [0.0, 0.0, 6.299], [1.923, 0.0, 7.699], [1.923, 1.923, 9.099], [0.0, 1.923, 10.499], [0.0, 3.846, 0.7], [1.923, 3.846, 2.1], [1.923, 5.769, 3.5], [0.0, 5.769, 4.899], [0.0, 3.846, 6.299], [1.923, 3.846, 7.699], [1.923, 5.769, 9.099], [0.0, 5.769, 10.499], [3.846, 0.0, 0.7], [5.769, 0.0, 2.1], [5.769, 1.923, 3.5], [3.846, 1.923, 4.899], [3.846, 0.0, 6.299], [5.769, 0.0, 7.699], [5.769, 1.923, 9.099], [3.846, 1.923, 10.499], [3.846, 3.846, 0.7], [5.769, 3.846, 2.1], [5.769, 5.769, 3.5], [3.846, 5.769, 4.899], [3.846, 3.846, 6.299], [5.769, 3.846, 7.699], [5.769, 5.769, 9.099], [3.846, 5.769, 10.499]]}, "structure_after_relaxing": {"cell_A": [[7.692, 0.0, 0.0], [0.0, 7.692, 0.0], [0.0, 0.0, 11.139]], "symbols": ["Ge", "Si", "Si", "Si", "Ge", "Ge", "Si", "Si", "Ge", "Si", "Si", "Si", "Si", "Si", "Si", "Ge", "Ge", "Si", "Ge", "Si", "Si", "Ge", "Ge", "Ge", "Si", "Si", "Si", "Ge", "Si", "Ge", "Ge", "Si"], "positions_A": [[0.014, 0.027, 0.722], [1.92, 0.003, 2.144], [1.934, 1.931, 3.486], [0.032, 1.955, 4.857], [0.014, -0.008, 6.211], [1.948, -0.0, 7.677], [1.903, 1.954, 9.046], [0.029, 1.928, 10.439], [0.01, 3.821, 0.728], [1.947, 3.844, 2.118], [1.904, 5.762, 3.465], [0.009, 5.736, 4.835], [0.038, 3.853, 6.234], [1.92, 3.845, 7.649], [1.955, 5.736, 9.04], [0.033, 5.765, 10.431], [3.832, -0.031, 0.729], [5.773, -0.02, 2.113], [5.758, 1.934, 3.493], [3.813, 1.928, 4.884], [3.831, 0.025, 6.236], [5.743, 0.004, 7.624], [5.791, 1.931, 9.066], [3.815, 1.956, 10.466], [3.834, 3.874, 0.733], [5.745, 3.866, 2.088], [5.79, 5.758, 3.47], [3.839, 5.766, 4.863], [3.81, 3.823, 6.256], [5.773, 3.842, 7.595], [5.734, 5.76, 9.06], [3.812, 5.736, 10.46]]}}, "superlattice_before_relaxing": {"cell_A": [[7.692, 0.0, 0.0], [0.0, 7.692, 0.0], [0.0, 0.0, 33.014]], "symbols": ["Si", "Si", "Si", "Si", "Si", "Si", "Si", "Si", "Si", "Si", "Si", "Si", "Si", "Si", "Si", "Si", "Si", "Si", "Si", "Si", "Si", "Si", "Si", "Si", "Si", "Si", "Si", "Si", "Si", "Ge", "Si", "Si", "Si", "Si", "Si", "Si", "Si", "Si", "Si", "Si", "Si", "Si", "Si", "Si", "Si", "Si", "Si", "Si", "Ge", "Si", "Si", "Si", "Ge", "Ge", "Si", "Si", "Ge", "Si", "Si", "Si", "Si", "Si", "Si", "Ge", "Ge", "Si", "Ge", "Si", "Si", "Ge", "Ge", "Ge", "Si", "Si", "Si", "Ge", "Si", "Ge", "Ge", "Si", "Ge", "Si", "Si", "Si", "Ge", "Si", "Si", "Si", "Ge", "Si", "Ge", "Si", "Si", "Si", "Si", "Ge"], "positions_A": [[0.003, 0.0, 0.685], [1.923, 0.0, 2.038], [1.923, 1.92, 3.392], [0.004, 1.919, 4.751], [0.001, 0.0, 6.116], [1.923, 0.0, 7.474], [1.923, 1.922, 8.832], [0.004, 1.919, 10.196], [7.692, 3.846, 0.679], [1.923, 3.846, 2.038], [1.923, 5.772, 3.392], [0.004, 5.772, 4.751], [0.024, 3.846, 6.095], [1.923, 3.846, 7.473], [1.923, 5.77, 8.832], [0.004, 5.773, 10.196], [3.843, 0.0, 0.685], [5.769, 0.0, 2.039], [5.769, 1.923, 3.398], [3.842, 1.919, 4.751], [3.845, 0.0, 6.116], [5.769, 7.692, 7.475], [5.769, 1.899, 8.852], [3.842, 1.919, 10.196], [3.846, 3.846, 0.679], [5.769, 3.846, 2.038], [5.769, 5.769, 3.398], [3.842, 5.772, 4.751], [3.822, 3.846, 6.095], [5.769, 3.846, 7.474], [5.769, 5.793, 8.852], [3.842, 5.773, 10.196], [0.003, 0.0, 11.556], [1.923, 0.0, 12.909], [1.923, 1.92, 14.263], [0.004, 1.919, 15.622], [7.692, 3.846, 11.55], [1.923, 3.846, 12.909], [1.923, 5.772, 14.263], [0.004, 5.772, 15.622], [3.843, 0.0, 11.556], [5.769, 0.0, 12.91], [5.769, 1.923, 14.268], [3.842, 1.919, 15.622], [3.846, 3.846, 11.55], [5.769, 3.846, 12.909], [5.769, 5.769, 14.268], [3.842, 5.772, 15.622], [0.014, 0.027, 17.029], [1.92, 0.003, 18.45], [1.934, 1.931, 19.792], [0.032, 1.955, 21.163], [0.014, 7.684, 22.518], [1.948, 7.692, 23.984], [1.903, 1.954, 25.352], [0.029, 1.928, 26.745], [0.01, 3.821, 17.034], [1.947, 3.844, 18.425], [1.904, 5.762, 19.772], [0.009, 5.736, 21.142], [0.038, 3.853, 22.541], [1.92, 3.845, 23.955], [1.955, 5.736, 25.346], [0.033, 5.765, 26.738], [3.832, 7.661, 17.035], [5.773, 7.672, 18.42], [5.758, 1.934, 19.799], [3.813, 1.928, 21.191], [3.831, 0.025, 22.543], [5.743, 0.004, 23.93], [5.791, 1.931, 25.373], [3.815, 1.956, 26.772], [3.834, 3.874, 17.039], [5.745, 3.866, 18.394], [5.79, 5.758, 19.777], [3.839, 5.766, 21.169], [3.81, 3.823, 22.562], [5.773, 3.842, 23.902], [5.734, 5.76, 25.366], [3.812, 5.736, 26.766], [0.014, 0.027, 28.167], [1.92, 0.003, 29.589], [1.934, 1.931, 30.931], [0.032, 1.955, 32.302], [0.01, 3.821, 28.173], [1.947, 3.844, 29.563], [1.904, 5.762, 30.91], [0.009, 5.736, 32.28], [3.832, 7.661, 28.174], [5.773, 7.672, 29.558], [5.758, 1.934, 30.938], [3.813, 1.928, 32.329], [3.834, 3.874, 28.178], [5.745, 3.866, 29.533], [5.79, 5.758, 30.916], [3.839, 5.766, 32.308]]}, "superlattice_after_relaxing": {"cell_A": [[7.692, 0.0, 0.0], [0.0, 7.692, 0.0], [0.0, 0.0, 33.014]], "symbols": ["Si", "Si", "Si", "Si", "Si", "Si", "Si", "Si", "Si", "Si", "Si", "Si", "Si", "Si", "Si", "Si", "Si", "Si", "Si", "Si", "Si", "Si", "Si", "Si", "Si", "Si", "Si", "Si", "Si", "Ge", "Si", "Si", "Si", "Si", "Si", "Si", "Si", "Si", "Si", "Si", "Si", "Si", "Si", "Si", "Si", "Si", "Si", "Si", "Ge", "Si", "Si", "Si", "Ge", "Ge", "Si", "Si", "Ge", "Si", "Si", "Si", "Si", "Si", "Si", "Ge", "Ge", "Si", "Ge", "Si", "Si", "Ge", "Ge", "Ge", "Si", "Si", "Si", "Ge", "Si", "Ge", "Ge", "Si", "Ge", "Si", "Si", "Si", "Ge", "Si", "Si", "Si", "Ge", "Si", "Ge", "Si", "Si", "Si", "Si", "Ge"], "positions_A": [[-0.001, -0.001, 0.654], [1.916, -0.001, 2.023], [1.917, 1.917, 3.384], [0.005, 1.919, 4.753], [0.0, -0.001, 6.115], [1.924, -0.001, 7.471], [1.923, 1.922, 8.831], [0.005, 1.917, 10.199], [7.693, 3.848, 0.666], [1.918, 3.848, 2.035], [1.921, 5.775, 3.386], [0.003, 5.773, 4.747], [0.024, 3.847, 6.093], [1.924, 3.847, 7.471], [1.923, 5.77, 8.832], [0.005, 5.775, 10.201], [3.847, 0.018, 0.687], [5.776, 0.005, 2.03], [5.775, 1.923, 3.396], [3.841, 1.918, 4.742], [3.846, 0.0, 6.111], [5.769, 7.692, 7.473], [5.769, 1.898, 8.853], [3.842, 1.918, 10.196], [3.845, 3.829, 0.689], [5.774, 3.842, 2.033], [5.771, 5.77, 3.387], [3.844, 5.774, 4.743], [3.822, 3.846, 6.089], [5.769, 3.846, 7.473], [5.769, 5.794, 8.854], [3.841, 5.773, 10.197], [0.006, 0.001, 11.568], [1.929, 0.001, 12.925], [1.93, 1.928, 14.277], [-0.003, 1.923, 15.611], [7.692, 3.845, 11.55], [1.924, 3.844, 12.908], [1.927, 5.764, 14.27], [0.002, 5.768, 15.613], [3.84, -0.0, 11.558], [5.763, -0.001, 12.915], [5.763, 1.926, 14.269], [3.85, 1.944, 15.642], [3.846, 3.846, 11.548], [5.768, 3.846, 12.907], [5.765, 5.765, 14.272], [3.844, 5.747, 15.633], [-0.0, 0.001, 17.019], [1.919, 0.004, 18.431], [1.928, 1.931, 19.777], [0.036, 1.956, 21.162], [0.015, 7.682, 22.513], [1.948, 7.692, 23.984], [1.903, 1.956, 25.353], [0.032, 1.93, 26.749], [0.001, 3.845, 17.015], [1.948, 3.842, 18.401], [1.909, 5.76, 19.754], [0.013, 5.733, 21.13], [0.04, 3.854, 22.536], [1.92, 3.845, 23.954], [1.955, 5.735, 25.348], [0.035, 5.765, 26.742], [3.847, 7.688, 17.031], [5.774, 7.672, 18.431], [5.763, 1.936, 19.801], [3.809, 1.928, 21.18], [3.828, 0.026, 22.537], [5.741, 0.004, 23.928], [5.791, 1.933, 25.376], [3.813, 1.959, 26.78], [3.845, 3.849, 17.015], [5.744, 3.865, 18.392], [5.784, 5.754, 19.777], [3.834, 5.764, 21.167], [3.807, 3.82, 22.558], [5.772, 3.842, 23.899], [5.732, 5.759, 25.369], [3.809, 5.733, 26.774], [0.02, 0.028, 28.172], [1.92, 0.004, 29.605], [1.932, 1.928, 30.958], [0.019, 1.928, 32.321], [0.013, 3.82, 28.181], [1.941, 3.844, 29.588], [1.897, 5.767, 30.935], [-0.005, 5.764, 32.309], [3.827, 7.661, 28.179], [5.773, 7.673, 29.552], [5.759, 1.926, 30.937], [3.826, 1.923, 32.342], [3.831, 3.875, 28.196], [5.75, 3.867, 29.544], [5.796, 5.768, 30.914], [3.851, 5.77, 32.307]]}, "run_times": ["r²SCAN+rVV10 relaxation of a strained layer in VASP, 2 runs (32 atoms): 813 to 1,079 s each on 16 vCPUs (AMD EPYC).", "r²SCAN and HSE06 levels of a strained layer in VASP, 2 runs (32 atoms): 614 to 1,525 s each on 16 vCPUs (AMD EPYC, Intel Xeon).", "r²SCAN levels of a strained layer, without and with spin–orbit coupling, in VASP, 2 runs (32 atoms): 288 to 636 s each on 16 vCPUs (AMD EPYC, Intel Xeon).", "r²SCAN relaxation of the superlattice in VASP (96 atoms): 840 s on 60 vCPUs (AMD EPYC)."]}